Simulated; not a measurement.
{"formula": "Ca5Ga2Sb6", "space_group": "Pbam", "property": "doping limits", "method": {"name": "r²SCAN+rVV10 supercells of the charged native defects, at one k-point, corrected for their size, and set against HSE06's band edges", "program": "VASP 6.6.1, with our DFT code for the band edges and the permittivity, and pydefect 0.10.1 for the correction", "known_error": "Where two crystals' limits differed by 0.75 eV or more, the one with the lower value had reached the higher measured carrier density in 26 of 26 p-type pairs, mostly against three oxides, and 36 of 47 n-type ones, and in wide gaps the limits can be too hopeful by 0.7 eV or more."}, "notes": ["A limit is the Fermi level at which the first of these native defects costs nothing, and says nothing of whether a dopant dissolves or is shallow.", "The remaining notes are on the crystal's structure and ground state.", "The ground state's band edges weren't searched for again with spin–orbit coupling, so its gap with that may be too wide. The ground state's two gaps alone don't show whether spin–orbit coupling has inverted the bands."], "caution": "The crystal's structure or ground state is in some doubt; see the notes after the results.", "values": {"host_band_gap_eV": 0.37, "p_type_limit_above_valence_band_eV": -0.7, "n_type_limit_below_conduction_band_eV": -0.46, "growth_for_these_limits": "the best for each doping"}, "structure": {"cell": {"a": 12.056, "b": 13.959, "c": 4.439}, "sites": [["Ca", "2a", 0, 0, 0], ["Ca", "4g", 0.0914, 0.2475, 0], ["Ca", "4g", 0.1726, 0.516, 0], ["Ga", "4h", 0.1704, 0.7113, 0.5], ["Sb", "4g", 0.1624, 0.8219, 0], ["Sb", "4h", 0.0242, 0.4002, 0.5], ["Sb", "4h", 0.1553, 0.0922, 0.5]], "relaxed_in": "r²SCAN+rVV10", "starting_structure": "a calculated one from the Materials Project"}, "ground_state": {"method": "r²SCAN+rVV10", "program": "our DFT code", "energy_above_hull_meV_per_atom": 0, "magnetic_order": "none"}, "notes_on_the_results": {"notes": ["The limits are from vacancies of Ca, Ga and Sb; the vacancy of a whole Sb₂ group; interstitial Ca, Ga and Sb; the antisites Ca on Ga, Ca on Sb, Ga on Ca, Ga on Sb, Sb on Ca and Sb on Ga. Net charges are in brackets, with any spin. The elements' usual charges are no guide here, so each is taken with its electrons paired at growing charges of both signs, up to one that is too great for it, and beyond 4 only as far as its ions' full charges lead. One that involves only Ca keeps its usual charge, though. Unpaired electrons are tried where one of those states has a level for them. A listed state needn't be the defect's stable one anywhere in the gap, and at a high charge may include carriers that the host traps beside it. A defect that rebuilds its bonds in a way that wasn't calculated may cost less, which would make a limit too hopeful. No group was calculated as an interstitial. The supercell has 78 atoms, and its images lie 12.1 Å apart. There, at one mean-value k-point, away from Γ, VASP relaxed 208 defect structures with PBEsol, and then, with r²SCAN+rVV10, each defect's best at each charge that it held. A relaxation stops, often at its first step in the second functional, once it is predicted to gain under 4 meV more in the first or 8 meV in the second, and that gain is counted. One that runs out of steps may have up to 50 meV left. The size correction (after Kumagai and Oba) uses a static permittivity of 17 to 21 by axis, from our DFT code's perturbation theory with r²SCAN. That functional gives this crystal a direct gap of only 0.14 eV, so the permittivity is a rough one, from a coarse k-mesh that avoids the points of high symmetry.", "Aligned by the mean electrostatic potential, HSE06's valence-band top lies 0.13 eV below r²SCAN+rVV10's, and its conduction-band bottom 0.14 eV above r²SCAN+rVV10's, whose gap is 0.09 eV with the supercell's settings. These values leave out spin–orbit coupling, which narrows the ground state's gap by 0.04 eV. The chemical potentials are bounded by the crystal's competing phases, calculated in our DFT code with r²SCAN+rVV10 at 0 K. Any lower form of its own formula is ignored.", "p-type limit: −0.70 eV, counted from the valence-band top into the gap, and so inside the band. Only with the Fermi level there would interstitial Ga (3+) and Sb on Ga (2+) cost nothing. This is in the growth that favours p-type doping most, with chemical potentials, counted from the elements at 0 K, of −2.06 eV for Ca, −0.32 eV for Ga and −0.16 eV for Sb, in equilibrium with solid Ca₁₁GaSb₉ from the Materials Project.", "In that growth, with the Fermi level at the valence-band top, the formation energies, in the order in which the donors would pin it, are 2.10 eV for interstitial Ga (3+), 1.40 eV for Sb on Ga (2+), 1.68 eV for interstitial Ga (2+, spin 1/2), 0.98 eV for the Sb vacancy (+), 1.95 eV for interstitial Ca (2+), 3.14 eV for Ca on Sb (3+), 3.20 eV for interstitial Sb (3+), 1.07 eV for Sb on Ca (+), 1.19 eV for Sb on Ga (+, spin 1/2), 4.79 eV for the Sb₂ vacancy (4+), 2.64 eV for interstitial Sb (2+, spin 1/2), 4.17 eV for the Sb₂ vacancy (3+, spin 1/2), 1.40 eV for interstitial Ga (+), 2.90 eV for Ca on Sb (2+, spin 1/2), 1.66 eV for Ca on Ga (+), 1.66 eV for Ga on Ca (+), 3.78 eV for the Sb₂ vacancy (2+, spin 1), 2.13 eV for interstitial Sb (+) and 2.56 eV for Ca on Sb (+). Where a defect costs more at a greater charge, by these energies it never takes that charge with the Fermi level in the gap. Interstitial Ga (3+) has 4 Sb at 2.72 to 2.76 Å, 1 Ga at 3.04 Å and 2 Ca at 3.18 Å.", "n-type limit: −0.46 eV, counted from the conduction-band bottom into the gap, and so inside the band. Only with the Fermi level there would the Ca vacancy (2−), Ga on Sb (2−) and the Ga vacancy (3−) cost nothing. This is in the growth that favours n-type doping most, with chemical potentials, counted from the elements at 0 K, of −1.97 eV for Ca, −0.15 eV for Ga and −0.30 eV for Sb, in equilibrium with solid Ca₁₁GaSb₉ from the Materials Project.", "In that growth, with the Fermi level at the conduction-band bottom, the formation energies, in the order in which the acceptors would pin it, are 0.92 eV for the Ca vacancy (2−), 0.92 eV for Ga on Sb (2−), 1.38 eV for the Ga vacancy (3−), 2.38 eV for Sb on Ca (5−), 0.55 eV for Ga on Sb (−, spin 1/2), 1.74 eV for Sb on Ca (3−), 0.65 eV for the Sb vacancy (−), 1.51 eV for the Ga vacancy (2−, spin 1/2), 0.85 eV for Ga on Ca (−), 0.98 eV for Ca on Ga (−), 2.12 eV for Sb on Ga (2−), 3.23 eV for interstitial Ga (3−), 3.34 eV for Ca on Sb (3−), 1.37 eV for Sb on Ca (−), 1.67 eV for interstitial Ga (−), 5.14 eV for interstitial Sb (3−), 1.79 eV for Sb on Ga (−, spin 1/2), 3.61 eV for the Sb₂ vacancy (2−), 1.82 eV for the Ga vacancy (−), 2.24 eV for interstitial Sb (−), 4.77 eV for interstitial Sb (2−, spin 1/2), 3.12 eV for the Sb₂ vacancy (−, spin 1/2) and 3.17 eV for Ca on Sb (−). Where a defect costs more at a greater charge, by these energies it never takes that charge with the Fermi level in the gap. Around the Ca vacancy (2−), its 6 nearest Sb (at first 3.17 Å away) move about 0.05 Å inwards, and its 2 nearest Ca (at first 3.63 Å away) move about 0.15 Å inwards.", "The Ga vacancy (+), the Sb vacancy (3+), the Sb vacancy (2+), the Sb₂ vacancy (6+), the Sb₂ vacancy (+), the Sb₂ vacancy (5+), Ca on Ga (3+), Ca on Ga (2+), Ca on Sb (5+), Ca on Sb (4+), Ga on Ca (3+), Ga on Ca (2+), Ga on Sb (2+), Ga on Sb (4+), Ga on Sb (+), Ga on Sb (3+), Sb on Ca (3+), Sb on Ca (2+), Sb on Ga (4+) and Sb on Ga (3+) are left out, since each doesn't hold that charge here, and takes electrons from the valence band or from distant atoms. The Sb vacancy (3−), the Sb vacancy (2−), the Sb₂ vacancy (4−), the Sb₂ vacancy (3−), Ca on Ga (3−), Ca on Ga (2−), Ca on Sb (2−), Ga on Ca (3−), Ga on Ca (2−), Ga on Sb (4−), Ga on Sb (3−), Sb on Ga (4−) and Sb on Ga (3−) are left out, since each doesn't hold that charge here, and gives electrons to the conduction band or to distant atoms. Whether a defect holds a charge was tested only in PBEsol or r²SCAN, so a state that is left out might be held with the Fermi level between r²SCAN's band edge and HSE06's. Both limits lie beyond r²SCAN's own band edges, so such a state could pin the Fermi level sooner. A hole or an electron in a wide orbital that is made of a band's own states is taken to move with that band's edge from r²SCAN to HSE06. The formation energies above include that change, which is 0.26 eV for interstitial Ga (3+), 0.13 eV for interstitial Ga (2+, spin 1/2), 0.26 eV for interstitial Sb (3+), 0.13 eV for interstitial Sb (2+, spin 1/2), 0.26 eV for Ca on Ga (+), 0.26 eV for Ga on Ca (+), 0.26 eV for the Ga vacancy (−), 0.13 eV for the Ga vacancy (2−, spin 1/2), 0.29 eV for the Sb₂ vacancy (2−), 0.14 eV for the Sb₂ vacancy (−, spin 1/2), 0.29 eV for interstitial Sb (3−), 0.14 eV for interstitial Sb (2−, spin 1/2), 0.29 eV for Ca on Sb (−), 0.29 eV for Sb on Ga (2−) and 0.14 eV for Sb on Ga (−, spin 1/2). Far inside a band, a charge state that wasn't calculated can form first. So may one that the defect doesn't hold at the band's edge. Such a limit can therefore be too hopeful, by up to about 1 eV.", "The remaining notes are on the crystal's structure and ground state.", "In r²SCAN+rVV10, a gap as narrow as this crystal's is often half the real one, or less."]}, "run_times": {"this_property": ["Our DFT code, r²SCAN single point (26 atoms, 12 k-points): 32 s on 4 vCPUs (AMD EPYC).", "Our DFT code, r²SCAN single point (26 atoms, 81 k-points): 24 s on 16 vCPUs (AMD EPYC).", "Our DFT code, r²SCAN single point with band energies, 4 runs (26 atoms, 40 k-points): from 21 s (bands at 7 k-points) to 43 s (bands at 71 k-points) on 16 vCPUs (AMD EPYC), summing to 1.8 min.", "Our DFT code, HSE06 single point with band energies, 3 runs (26 atoms, 12 k-points): from 6.2 min (bands at 3 k-points) to 8.9 min (bands at 6 k-points) on 32 vCPUs (AMD EPYC), summing to 22 min.", "Our DFT code, r²SCAN single point with band energies (26 atoms, 32 k-points, bands at 4 k-points): 18 s on 16 vCPUs (AMD EPYC).", "Our DFT code, r²SCAN DFPT permittivity and Born charges with their ground state (26 atoms, 12 k-points): 11 min on 16 vCPUs (AMD EPYC).", "Our DFT code, r²SCAN DFPT Γ-point phonons with their ground state (26 atoms, 12 k-points): 43 min on 16 vCPUs (AMD EPYC).", "pydefect, finite-size charge corrections, 252 runs: 2 to 3 s each on 4 vCPUs, summing to 10 min.", "Its runs, timed or not, include those on the perfect crystal, and any on an element, but not those behind its hull of competing phases."]}}